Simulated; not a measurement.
{"formula": "ZnCr(BO3)2", "space_group": "R-3", "property": "Bader charges", "method": {"name": "r²SCAN+U (U = 1 eV on Cr), with Bader's analysis of the density", "program": "our DFT code", "known_error": "In our tests on over 100 crystals, our DFT code's and VASP's mean charges of an element differed by 0.01 e in the median, and by about 0.3 e at most, in perchlorates, where our DFT code's match a calculation with all the electrons."}, "notes": ["A Bader charge is not an oxidation state: in a salt it's usually smaller, and in an alloy it also counts how the atoms share the space.", "Our own script averages the atoms' charges, and gives any maximum of the density on a bond between two like atoms of a non-metal or metalloid to those atoms.", "The remaining notes are on the crystal's structure and ground state.", "r²SCAN+U can choose the wrong magnetic order, or give one to a crystal that really has none."], "structure": {"cell": {"a": 4.609, "c": 14.351}, "sites": [["Zn", "3a", 0, 0, 0], ["Cr", "3b", 0, 0, 0.5], ["B", "6c", 0, 0, 0.2445], ["O", "18f", 0.0199, 0.3081, 0.2452]], "relaxed_in": "r²SCAN+U (U = 1 eV on Cr)", "starting_structure": "a calculated one from the Open Quantum Materials Database"}, "values": {"mean_charges_e": {"Zn": 1.45, "Cr": 2.15, "B": 2.42, "O": -1.41}, "mean_basin_volumes_Å3": {"Zn": 8.6, "Cr": 6.8, "B": 1.4, "O": 11.6}}, "ground_state": {"method": "r²SCAN+U", "program": "our DFT code", "energy_above_hull_meV_per_atom": 71, "magnetic_order": "ferromagnetic"}, "notes_on_the_results": {"notes": ["The remaining notes are on the crystal's structure and ground state.", "In our tests on oxides of tetravalent or pentavalent Cr, so narrow a gap in r²SCAN with a U was typically a quarter of HSE06's. So it may be several times too narrow, though the only one that we could set against measurement was too wide."]}, "run_times": {"this_property": ["Our DFT code, r²SCAN+U single point with Bader charges (10 atoms, 8×8×8 k-mesh, spin-polarised): 18 s on 16 vCPUs (AMD EPYC)."]}}